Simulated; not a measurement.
{"title": "Diffusion of Pd through NiAl, by Ni vacancies", "series": ["Guests in NiAl, on the Ni site", "Pd in intermetallic compounds, on a host atom's site"], "method": "Plane-wave PAW DFT in our DFT code, in a neutral periodic cell of the ideal crystal, of fixed size, at 0 K, with no zero-point energy or spin–orbit coupling. The learned potential PET-OMat-S 1.0 proposed starting structures, and gives none of the values. r²SCAN relaxed them with quicker settings: a 2×2×2 k-mesh, a smearing of 0.2 eV, coarser grids, larger cores for a host's late metals, and plane waves that fade out around 390 eV. r²SCAN's energies are single points at those structures, on a 6×6×6 mesh (interpolated from a coarser one) with that cutoff at 510 eV and a search for lower electronic and magnetic states, and are extrapolated from a smearing of 0.1 eV to none. PBEsol, RPBE and optB86b-vdW gave single points on the coarse mesh, with spin only where r²SCAN has moments and with those structures stretched to each one's own lattice, and take r²SCAN's correction for the mesh.", "search": "The potential found 8 forms and tried 41 paths between them. r²SCAN then made 8 relaxations, screened the saddles that could matter by single points, and made 4 climbing-image elastic bands, from bent starts. No saddle's vibrations were calculated. The search allows one vacancy, within 5.2 Å of the guest, and at most one host atom on a wrong site, so it leaves out clusters of vacancies. This is diffusion through the perfect lattice, while in a real film grain boundaries are often much faster.", "definitions": "The migration barrier is the highest saddle of the lowest path found on which the guest can travel without end, over the defect's lowest form. The pair has to travel as a whole, so the vacancy must also get round the guest, or leave it and come back. A binding energy is positive where the two attract. The activation energies are the highest saddle over the lone guest on its site, with and without the cost of making the vacancy, and hold at low temperature while few guests are paired. But where a vacancy costs less than the binding energy, most guests on these sites are paired in equilibrium, so the one with equilibrium vacancies counts from the pair, and equals the migration barrier. Clusters aren't allowed for. A guest that prefers another sort of site has to pay that difference too. A removed host atom goes to a reservoir at either of two limits. Each is where the host meets that pure element (face-centred cubic Ni; face-centred cubic Al) or, if that comes first, where the other element's vacancies cost nothing. Each method has its own limits, which are named as in r²SCAN. These are outer bounds, which ignore antisites, the host's other compounds and any that the guest would form. A relaxation volume is by how much the defect would swell a free crystal, and directions are on the conventional cell's three axes.", "known_errors": "Against measurements, the main method's activation energies with equilibrium vacancies, taken at a pure element's chemical potential or midway between the two and not at these records' narrower limits, were 51% off on average (2.25 eV, and at worst 101% too high, for Mo in MoSi₂) for 10 cases in TiC, ZrC, NbC, NiAl, MoSi₂, TiSi₂, CoSi₂ and TiN, and 9 were too high. That misses our mark for the values. The other functionals erred alike. The cell's size and the search's limits explain a part. The rest, which wasn't tested, is probably that real samples are off stoichiometry, and diffuse by clusters of defects or along boundaries. So diffusion in a real film may be many decades faster. The barrier wasn't checked apart from the other terms. In tests, a final mesh 1.6 times as dense moved 9 barriers by 0.01 eV on average (0.4% of their size, and 0.03 eV at most), and 21 vacancies' formation energies by 0.03 eV on average (1.4% of their size, and 0.13 eV at most). Cells of twice the size moved 14 barriers by 0.09 eV on average (3.0% of their size, and 0.39 eV at most), and 12 vacancies' formation energies by 0.07 eV on average (2.3% of their size, and 0.29 eV at most). VASP in our DFT code's place moved 7 barriers by 0.01 eV on average (0.3% of their size, and 0.02 eV at most), and 4 vacancies' formation energies by 0.01 eV on average (0.3% of their size, and 0.02 eV at most). The search can miss a lower path or form. Of 53 routes that a test searched again, twice as hard and with other potentials, 4 ended with a saddle or a resting form over 0.1 eV lower, and 2 with one that much higher, by up to 23% of the barrier. Binding energies are less sure in proportion. The denser mesh moved 7 of them by 0.03 eV on average (9% of their size, and 0.06 eV at most), and the larger cells moved 10 by 0.04 eV (10%, and 0.14 eV at most).", "doubts": ["Some of these results are doubtful; see the notes after them."], "host": {"name": "NiAl", "structure": "CsCl type", "space_group": "Pm-3m (221)", "r²SCAN lattice constants, Å": [2.864, 2.864, 2.864], "r²SCAN bulk modulus, GPa": 176, "supercell": "108 sites, at least 12.15 Å from their images", "formation energy, eV per atom": {"r²SCAN": -0.67, "PBEsol": -0.67, "RPBE": -0.64, "optB86b-vdW": -0.66}, "r²SCAN mean Bader charges, e": {"Ni": -1.94, "Al": 1.94}, "r²SCAN chemical potentials, in eV from the pure elements'": {"Ni-rich": {"Ni": 0.0, "Al": -1.35}, "Al-rich (where Ni vacancies cost nothing)": {"Ni": -1.06, "Al": -0.29}}}, "values": {"migration barrier, eV": {"r²SCAN": 2.76, "PBEsol": 2.61, "RPBE": 2.37, "optB86b-vdW": 2.45}, "vacancy's formation energy, eV": {"against pure Ni": {"r²SCAN": 1.06, "PBEsol": 1.12, "RPBE": 1.04, "optB86b-vdW": 1.06}, "Ni-rich": {"r²SCAN": 1.06, "PBEsol": 1.12, "RPBE": 1.04, "optB86b-vdW": 1.06}, "Al-rich (where Ni vacancies cost nothing)": {"r²SCAN": 0.0, "PBEsol": 0.0, "RPBE": 0.0, "optB86b-vdW": 0.0}}, "activation energy with equilibrium vacancies, eV": {"Ni-rich": {"r²SCAN": 3.78, "PBEsol": 3.7, "RPBE": 3.38, "optB86b-vdW": 3.5}, "Al-rich (where Ni vacancies cost nothing)": {"r²SCAN": 2.76, "PBEsol": 2.61, "RPBE": 2.37, "optB86b-vdW": 2.45}}, "binding energy of the lowest pair, eV": {"r²SCAN": 0.04, "PBEsol": 0.02, "RPBE": 0.02, "optB86b-vdW": 0.02}, "activation energy at a fixed concentration of vacancies, eV": {"r²SCAN": 2.73, "PBEsol": 2.59, "RPBE": 2.34, "optB86b-vdW": 2.43}, "r²SCAN binding energy of a pair 4.96 Å apart, partly with the quicker settings, eV": 0.03, "the path's highest hop that moves the guest": {"in which": "the guest moves 2.91 Å", "its top over the lowest pair, eV": {"r²SCAN": 2.57, "PBEsol": 2.49, "RPBE": 2.21, "optB86b-vdW": 2.33}}, "directions": "That barrier is for travel in all three dimensions.", "agreement": "r²SCAN, PBEsol, RPBE and optB86b-vdW put the migration barrier from 2.37 to 2.76 eV, a spread of 14% of r²SCAN's value."}, "rates": {"about": "Each is log₁₀ of a rate in s⁻¹, as ν exp(−E/kT) with that functional's energy. ν is 5.1 THz, the frequency in a sine-shaped well of the limiting hop's r²SCAN height, length and mass. That leaves out the entropy and the number of equivalent hops, which can add two or more decades, and an error of 0.1 eV is 0.75 decades at 400 °C.", "one pair's passages over the highest saddle": {"100 °C": {"r²SCAN": -24.6, "PBEsol": -22.5, "RPBE": -19.3, "optB86b-vdW": -20.4}, "400 °C": {"r²SCAN": -8.0, "PBEsol": -6.8, "RPBE": -5.0, "optB86b-vdW": -5.7}, "800 °C": {"r²SCAN": -0.3, "PBEsol": 0.5, "RPBE": 1.6, "optB86b-vdW": 1.2}}}, "the lowest form, in r²SCAN": {"form": "The guest is on a site of Ni, 0.02 Å from its centre. Empty site: Ni (2.9 Å from the guest).", "guest's nearest atoms' distances, Å": {"Al": [2.53, 2.54, 2.54, 2.54, 2.54, 2.54, 2.54, 2.54], "Ni": [2.84, 2.86, 2.86, 2.86, 2.86]}, "guest's Bader charge, e": -2.57, "guest's Bader volume, Å³": 23.9, "guest's moment, μB": 0.0, "relaxation volume, Å³": 2.7, "atoms around the guest (x y z from it, Å)": "Al 1.47 -1.47 -1.45; Al -1.47 -1.47 -1.45; Al 1.47 1.47 -1.45; Al -1.47 1.47 -1.45; Al 1.44 -1.44 1.52; Al 1.44 1.44 1.52; Al -1.44 -1.44 1.52; Al -1.44 1.44 1.52; Ni 0.00 0.01 -2.84; Ni 2.86 0.00 0.04; Ni 0.00 -2.86 0.04; Ni 0.00 2.86 0.04; Ni -2.86 0.00 0.04"}, "the highest saddle, in r²SCAN": {"on a hop in which": "an atom of Ni moves 2.95 Å", "that atom's nearest atoms' distances, Å": {"Al": [2.2, 2.23, 2.28, 2.3]}, "guest's nearest atoms' distances, Å": {"Al": [2.52, 2.52, 2.55, 2.55, 2.56, 2.57, 2.58, 2.58], "Ni": [2.79, 2.88, 2.9, 2.92, 2.94, 2.99]}, "guest's moment, μB": 0.0, "relaxation volume, Å³": 8.7, "atoms around the guest (x y z from it, Å)": "Al -1.45 -1.46 1.46; Al 1.45 -1.47 1.46; Al -1.73 1.42 1.22; Al 1.70 1.42 1.27; Al 1.49 1.42 -1.52; Al -1.49 1.42 -1.53; Al 1.44 -1.51 -1.50; Al -1.44 -1.52 -1.51; Ni 0.00 2.79 -0.04; Ni 0.00 -2.88 0.00; Ni 0.00 -0.05 -2.90; Ni 2.92 -0.12 -0.07; Ni -2.93 -0.13 -0.09; Ni -0.05 1.38 2.65"}, "path": {"about": "Energies here are r²SCAN's with the quicker settings, over form A, which is the lowest with the final ones. These hops can be repeated without end, and each round advances the guest by 1.65 Å along [1 -1 -1] on average.", "forms": {"A": {"energy, eV": 0.0, "form": "The guest is on a site of Ni, 0.02 Å from its centre. Empty site: Ni (2.9 Å from the guest)."}, "B": {"energy, eV": 0.02, "form": "The guest is on a site of Ni, 0.02 Å from its centre. Empty site: Ni (4.0 Å from the guest)."}}, "hops": [{"from": "A", "to": "B", "in which": "an atom of Ni moves 2.95 Å", "top, eV": 2.8}, {"from": "B", "to": "A", "in which": "an atom of Ni moves 2.95 Å", "top, eV": 2.8}, {"from": "A", "to": "A", "in which": "the guest moves 2.91 Å", "top, eV": 2.56}]}, "notes_on_the_results": {"doubts": ["A host atom's hop limits the path, and atoms can take wrong sites well under its top. Cycles with two host atoms on wrong sites weren't tried, so the barrier is an upper bound."]}, "run_times": ["r²SCAN relaxation of the perfect supercell, in our DFT code (108 atoms): 32 s on 16 vCPUs (AMD EPYC).", "r²SCAN single points at the full cutoff, on the fine mesh with a search for lower electronic states, and on the coarse mesh, in our DFT code, 7 runs (107 to 108 atoms): 1,017 to 1,701 s each on 16 vCPUs (AMD EPYC).", "single points in PBEsol, RPBE, optB86b-vdW, in our DFT code, 4 runs (107 to 108 atoms): 82 to 910 s each on 8 vCPUs (AMD EPYC).", "relaxations of a reference crystal or molecule in each functional, in our DFT code, 8 runs (1 to 2 atoms): 6 to 23 s each on 8 vCPUs (AMD EPYC, Intel Xeon).", "a search for forms and paths with the learned potential PET-OMat-S 1.0, which only proposes structures (107 atoms): 744 s on 8 vCPUs (AMD EPYC).", "a stretch of the search for the lowest path, which is many r²SCAN relaxations and elastic bands, in our DFT code (107 atoms): 1,820 s on 16 vCPUs (Intel Xeon).", "r²SCAN single points at the full cutoff, on the fine mesh with a search for lower electronic states, and on the coarse mesh, in our DFT code, 2 runs (107 to 108 atoms): 611 to 1,081 s each on 32 vCPUs (AMD EPYC, Intel Xeon).", "a search for single sites' forms with the learned potential PET-OMat-S 1.0, which only proposes structures, 2 runs (107 to 108 atoms): 54 to 409 s each on 4 vCPUs (AMD EPYC).", "r²SCAN relaxations of one site, in our DFT code, 2 runs (107 to 108 atoms): 25 to 119 s each on 8 vCPUs (AMD EPYC, Intel Xeon)."]}